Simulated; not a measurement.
{"formula": "Na2BiPuS4", "space_group": "P2/m", "property": "electric field gradients and quadrupole couplings", "method": {"name": "r²SCAN", "program": "dft", "known_error": "In our tests on 74 crystals, none a known magnet or with a U, 83 quadrupole couplings lay typically 10% from the measured ones, but small ones can be far off, and in four salts with nearly degenerate d orbitals Fe's Mössbauer splittings were mostly 1.6 to 3 times too large."}, "notes": ["The gradients are for atoms at rest. Vzz is the tensor's principal value of largest size. A coupling is the size of eQVzz/h, for the isotope's tabulated quadrupole moment Q (Stone, IAEA, INDC(NDS)-0833, 2021, and for Bi arXiv:2503.19488). A site's number counts its element's sites in the structure's order. The gradients are calculated with harder PAW data than usual, which can change the gradients at elements other than Bi by about a tenth.", "Spin–orbit coupling is left out, which can move the gradients at and beside Bi and Pu. In our tests it moved some heavy elements' by next to nothing, and Bi's in Bi₂Se₃ by over half.", "The gradients are those of the magnetic state, whose order, uneven filling of the orbitals or slight distortion can give a site a gradient or an asymmetry that the structure's symmetry forbids. Where it makes a site's atoms differ, the largest is given. An NQR line leaves out the hyperfine field of that order, which would split it.", "The remaining notes are on the crystal's structure and ground state.", "A partly filled 5f shell has several states in r²SCAN, and a calculation can end in one that is up to 0.1 eV per atom above the lowest, with another gap and another ranking of the magnetic orders.", "r²SCAN puts the filled 5f levels of plutonium too high and the empty ones too low, so the real gap may be much wider than r²SCAN's.", "The ground state's two gaps alone don't show whether spin–orbit coupling has inverted the bands.", "With spin–orbit coupling a gap in r²SCAN is usually too narrow, unless the bands are inverted, so it needn't be nearer the real one than the gap without.", "r²SCAN can choose the wrong magnetic order, or give one to a crystal that really has none."], "caution": "The crystal's structure or ground state is in some doubt; see the notes after the results.", "structure": {"cell": {"a": 7.048, "b": 4.085, "c": 7.054, "beta": 109.54}, "sites": [["Na", "1a", 0, 0, 0], ["Na", "1e", 0.5, 0.5, 0], ["Bi", "1f", 0, 0.5, 0.5], ["Pu", "1g", 0.5, 0, 0.5], ["S", "2m", 0.2482, 0, 0.7361], ["S", "2n", 0.2579, 0.5, 0.2666]], "relaxed_in": "r²SCAN", "starting_structure": "a calculated one from the Alexandria database"}, "values": {"sites": {"Na1": {"Vzz_1e21_V_per_m2": -0.081, "asymmetry": 0.02, "isotope": "23Na", "quadrupole_coupling_size_MHz": 0.204, "highest_NQR_line_MHz": 0.102}, "Na2": {"Vzz_1e21_V_per_m2": -0.074, "asymmetry": 0.54, "isotope": "23Na", "quadrupole_coupling_size_MHz": 0.185, "highest_NQR_line_MHz": 0.097}, "Bi": {"Vzz_1e21_V_per_m2": 4.52, "asymmetry": 0.5, "Vzz_axis": "at 49° to its shortest bond (to S)", "isotope": "209Bi", "quadrupole_coupling_size_MHz": 46.1, "highest_NQR_line_MHz": 7.52}, "Pu": {"Vzz_1e21_V_per_m2": null}, "S1": {"Vzz_1e21_V_per_m2": -5.48, "asymmetry": 0.13, "isotope": "33S", "quadrupole_coupling_size_MHz": 9.2, "highest_NQR_line_MHz": 4.61}, "S2": {"Vzz_1e21_V_per_m2": 6.0, "asymmetry": 0.22, "isotope": "33S", "quadrupole_coupling_size_MHz": 10.1, "highest_NQR_line_MHz": 5.07}}}, "ground_state": {"method": "r²SCAN", "program": "dft", "energy_above_hull_meV_per_atom": 0, "magnetic_order": "antiferromagnetic"}, "notes_on_the_results": {"notes": ["In 10²¹ V/m², Vzz comes out as +11.0 (asymmetry 0.51) at Pu. That isn't given as a value, since the f shell may be partly filled, and this calculation can't be relied on for which of its orbitals are filled.", "By Löwdin's projections, Bi's p orbital along the axis of Vzz holds 0.67 electrons, and the two across it 0.71 each on average. These counts move charge from anions to cations, so they compare only between sites with like neighbours, and to about 0.03 electron. In our tests an imbalance of under 0.2 electron followed the gradient poorly.", "The remaining notes are on the crystal's structure and ground state.", "The ground state's moments on plutonium are the spins alone, without the orbital moments that spin–orbit coupling brings. The real moments on plutonium, and their order, may be quite different, or they may vanish."]}, "run_times": {"this_property": ["r²SCAN single point with electric field gradients (16 atoms, 120 k-points, spin-polarised, 800 eV cutoff): 61 s on 16 vCPUs (Intel Xeon).", "r²SCAN single point (16 atoms, 120 k-points, spin-polarised): 25 s on 16 vCPUs (Intel Xeon).", "Together these used 23 vCPU-minutes."]}}